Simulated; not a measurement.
{"formula": "AgGa(SeO4)2", "space_group": "C2/m", "property": "refractive index and optical absorption", "method": {"name": "r²SCAN by independent particles, moved to HSE06's gap, without excitons, local fields, phonons or spin–orbit coupling", "program": "dft", "known_error": "In our tests on 54 crystals with direct gaps over 1.2 eV, it missed the refractive index measured below the gap by 3% on average, while Abbe numbers were about a quarter too high, and absorption near the edge was often only half the measured."}, "notes": ["The onsets share the error of HSE06's gap. In our tests on 80 compounds of Cu or Ag, HSE06 missed the measured gap by 0.35 eV on average, and was usually too narrow.", "The remaining notes are on the crystal's structure and ground state.", "r²SCAN puts Cu's and Ag's filled d levels too high, so such a compound's gap is typically 0.8 to 1.5 eV too narrow, and can close."], "caution": "Some of these results are doubtful; see the notes after them.", "values": {"refractive_index_at_long_wavelengths": 1.81, "electronic_permittivity": 3.28, "refractive_index_at_589_nm": 1.84, "refractive_index_at_589_nm_by_polarisation": {"along b": 1.82, "at 31° from a": 1.82, "at 29° from c": 1.88}, "birefringence_at_long_wavelengths": 0.055, "birefringence_at_589_nm": 0.06, "abbe_number": 37, "onset_of_direct_absorption_at_1_per_μm_eV": 3.92, "onset_above_band_gap_eV": 0.7, "onset_of_direct_absorption_at_10_per_μm_eV": 5.36, "direct_absorption_at_589_nm_per_μm": 0, "efficiency_of_an_ideal_solar_cell_0.5_μm_thick_by_direct_absorption_percent": 0.4}, "structure": {"cell": {"a": 8.141, "b": 5.401, "c": 7.264, "beta": 87.43}, "sites": [["Ag", "2a", 0, 0, 0], ["Ga", "2c", 0, 0, 0.5], ["Se", "4i", 0.365, 0, 0.2829], ["O", "4i", 0.2361, 0, 0.4649], ["O", "4i", 0.2873, 0, 0.083], ["O", "8j", 0.0144, 0.2518, 0.699]], "relaxed_in": "r²SCAN", "starting_structure": "a calculated one, made by putting other elements into a structure from the Materials Project or the Crystallography Open Database and relaxing it with the learned potential PET-OMat"}, "ground_state": {"method": "r²SCAN", "program": "dft", "energy_above_hull_meV_per_atom": 0, "magnetic_order": "none"}, "notes_on_the_results": {"notes": ["Every transition is moved up by 1.40 eV, which makes the least direct gap 3.38 eV, as in HSE06. The band gap in HSE06 is 3.22 eV, and without phonons nothing is absorbed between the two.", "The transition across r²SCAN's least direct gap, at Γ, is forbidden or nearly so: its Kane energy 2|p|²/m is under 0.01 eV. The first transition at that point whose mean Kane energy is 1 eV or more lies 2.20 eV higher.", "Direct absorption that is under 1 per μm, but can still matter in a thick piece, begins at the least direct gap of 3.38 eV.", "Some polarisation reaches 1 per μm at 3.78 eV, and at 4.11 eV all of them do, a spread of 0.33 eV. The first polarisation lies at 26° from a and the last at 26° from c, 87° apart.", "Up to 10 eV, the mean ε₂, smoothed, has peaks of 2.4 at 7.6 eV and 2.7 at 8.6 eV.", "Spin–orbit coupling, which is left out, narrows the band gap by 0.05 eV, and may move the onsets by as much."]}, "run_times": {"this_property": ["HSE06 single point with band energies (12 atoms, 64 k-points, bands at 4 k-points): 21 s on 16 vCPUs (AMD EPYC).", "r²SCAN single point with independent-particle optics, 2 runs (12 atoms, 100 k-points): 10 s (1 k-point for the optics, 18 empty bands) and 2.4 min (36 empty bands) on 4 vCPUs (AMD EPYC).", "Together these used 16 vCPU-minutes."]}}